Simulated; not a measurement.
{"formula": "AuSn4SeS2", "space_group": "P2/m", "property": "Mössbauer parameters", "of": {"nucleus": "119Sn"}, "method": {"name": "r²SCAN", "program": "dft", "known_error": "In our tests its isomer shifts missed 27 measured ones by 0.12 mm/s on average, and its splittings were typically a quarter off, and too large for tin(II)."}, "notes": ["The parameters are for atoms at rest. Velocities are for the γ ray of 23.87 keV. The splitting has the sign of eQVzz, for the excited level's tabulated quadrupole moment Q of −132 mb (Stone, IAEA, INDC(NDS)-0833, 2021). A site's number counts its element's sites in the structure's order.", "The isomer shift is against CaSnO₃ or SnO₂, from the density at the nucleus by a straight line that is fitted to the measured shifts of 27 sites. How well it ranks similar crystals hasn't been tested.", "Spin–orbit coupling is left out, which can move the gradients at and beside Au and Sn. In our tests it moved some heavy elements' by next to nothing, and Bi's in Bi₂Se₃ by over half."], "values": {"sites": {"Sn1": {"isomer_shift_mm_per_s": 3.35, "quadrupole_splitting_mm_per_s": 1.04, "Vzz_1e21_V_per_m2": -12.6, "asymmetry": 0.0, "Vzz_axis": "along its bonds to Au and S"}, "Sn2": {"isomer_shift_mm_per_s": 3.11, "quadrupole_splitting_mm_per_s": -1.02, "Vzz_1e21_V_per_m2": 12.2, "asymmetry": 0.24, "Vzz_axis": "along its bonds to S and Se"}}, "mean_isomer_shift_mm_per_s": 3.23}, "structure": {"cell": {"a": 7.132, "b": 3.973, "c": 7.193, "beta": 107.82}, "sites": [["Au", "1a", 0, 0, 0], ["Sn", "2m", 0.2376, 0, 0.7483], ["Sn", "2n", 0.2377, 0.5, 0.2473], ["Se", "1e", 0.5, 0.5, 0], ["S", "1f", 0, 0.5, 0.5], ["S", "1g", 0.5, 0, 0.5]], "relaxed_in": "r²SCAN", "starting_structure": "a calculated one from the Alexandria database"}, "ground_state": {"method": "r²SCAN", "program": "dft", "energy_above_hull_meV_per_atom": 113, "magnetic_order": "none"}, "notes_on_the_results": {"notes": ["By Löwdin's projections, Sn1's valence shell holds 1.82 s and 1.88 p electrons, of which the p orbital along the axis of Vzz holds 0.74 electrons, and the two across it 0.57 each on average; Sn2's valence shell holds 1.80 s and 2.05 p electrons, of which the p orbital along the axis of Vzz holds 0.56 electrons, and the two across it 0.74 each on average. These counts move charge from anions to cations, so they compare only between sites with like neighbours, and to about 0.03 electron. In our tests an imbalance of under 0.2 electron followed the gradient poorly. In a few test crystals an s electron was worth about +3.6 mm/s of shift, and a p electron −0.4."]}, "run_times": {"this_property": ["r²SCAN single point with electric field gradients, 2 runs (8 atoms): 19 s (960 k-points) and 23 s (2,160 k-points) on 16 vCPUs (AMD EPYC).", "r²SCAN single point (8 atoms, 432 k-points): 12 s on 16 vCPUs (AMD EPYC).", "Together these used 14 vCPU-minutes."]}}